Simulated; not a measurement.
{"formula": "Ba13Sn8Si6As22", "space_group": "I-42m", "property": "point defect", "of": {"defect": "Sn vacancy"}, "method": {"name": "DD-RSH-CAM supercell at one k-point, with the atoms held where r²SCAN+rVV10 left them after a search in PBEsol, and corrected for its size", "program": "VASP 6.6.1, with our DFT code for the band gap and the permittivities, and pydefect 0.10.1 for the correction"}, "notes": ["Charges from +2 to −2 were calculated, in a supercell of 49 atoms whose images lie 12.3 Å apart. There, at one mean-value k-point, away from Γ, VASP relaxed 26 defect structures with PBEsol, and then, with r²SCAN+rVV10, the best at each charge that the defect held. A relaxation stops, often at its first step in the second functional, once it is predicted to gain under 4 meV more in the first or 8 meV in the second, and that gain is counted. One that runs out of steps may have up to 50 meV left. The size correction (after Kumagai and Oba) uses a static permittivity taken as 20 to 23 by axis. In our DFT code's perturbation theory with r²SCAN a polar vibration is too near zero in frequency to fix the permittivity, and that vibration is taken as real and very soft.", "Only the nearest neighbours are listed, so longer bonds may be left out."], "caution": "Some of these results are doubtful; see the notes after them.", "values": {"host_band_gap_eV": 1.18, "stable_charges": [2, 1, 0, -2], "transition_levels": [{"charges": "+2/+1", "above_valence_band_eV": 0.28, "below_conduction_band_eV": 0.89}, {"charges": "+1/0", "above_valence_band_eV": 0.3, "below_conduction_band_eV": 0.87}, {"charges": "0/-2", "above_valence_band_eV": 0.76, "below_conduction_band_eV": 0.42}]}, "structure": {"cell": {"a": 14.488, "c": 13.624}, "sites": [["Ba", "2a", 0, 0, 0], ["Ba", "8i", 0.1675, 0.1675, 0.326], ["Ba", "16j", 0.1255, 0.367, 0.5844], ["Sn", "16j", 0.0497, 0.2279, 0.8334], ["Si", "4d", 0, 0.5, 0.25], ["Si", "8i", 0.0846, 0.0846, 0.5994], ["As", "4e", 0, 0, 0.2844], ["As", "8g", 0.1868, 0, 0.5], ["As", "8i", 0.1695, 0.1695, 0.9738], ["As", "8i", 0.1791, 0.1791, 0.6981], ["As", "16j", 0.0922, 0.3982, 0.3444]], "relaxed_in": "r²SCAN+rVV10", "starting_structure": "a measured one from the Crystallography Open Database"}, "ground_state": {"method": "r²SCAN+rVV10", "program": "our DFT code", "energy_above_hull_meV_per_atom": 0, "magnetic_order": "none"}, "notes_on_the_results": {"notes": ["VASP then ran DD-RSH-CAM on five of the defect's structures and on the perfect cell, with the atoms held. Those are the states that were stable in r²SCAN or might become so, and the hybrid hasn't tested any other charge. The valence-band top is the perfect cell's highest level, moved by r²SCAN's step from its k-point to the true top, and the gap of 1.2 eV is DD-RSH-CAM's by our DFT code. These values leave out spin–orbit coupling, which narrows the ground state's gap by 0.02 eV. DD-RSH-CAM's share of exact exchange falls from 100% at short range to 9% at long range, which is the inverse of the crystal's electronic permittivity, and is half way between at 0.4 Å.", "As the Fermi level rises through the gap, the defect's charge goes from +2 to +1, then 0, then −2. (+2/+1) lies 0.28 eV above the valence-band top and 0.89 eV below the conduction-band bottom. (+1/0) lies 0.30 eV above the valence-band top and 0.87 eV below the conduction-band bottom. (0/−2) lies 0.76 eV above the valence-band top and 0.42 eV below the conduction-band bottom. It takes more than one electron at once (negative U), and there the charge −1 lies 0.17 eV higher.", "Counting from the valence-band top, the study from r²SCAN+rVV10's energies, in HSE06's gap of 1.2 eV, has (+2/+1) at 0.20 eV; (+1/0) at 0.26 eV; (0/−2) at 0.66 eV. That puts (+2/+1) 0.98 eV, (+1/0) 0.92 eV and (0/−2) 0.51 eV below HSE06's conduction-band bottom.", "At a charge of −2, its 3 nearest As (at first 2.72 Å away) move by up to 0.2 Å outwards and 0.1 Å inwards. At a charge of 0, one As atom nearby moves 1.1 Å towards the site, and then has 1 As at 2.48 Å and 1 Sn at 2.68 Å. At a charge of +1, with one unpaired electron and 54% of the atoms' spin on one Sn, one As atom nearby moves 2.6 Å, into the empty site, and then has 2 As at 2.43 to 2.49 Å. At a charge of +2, one As atom nearby moves 2.4 Å, into the empty site, and then has 2 As at 2.47 Å.", "At a charge of 0 or above, the vacancy's holes can bond the anions around it in many ways. So further starting structures brought those anions together, or moved one towards the empty site. The most promising new structures, if any, were also relaxed in r²SCAN+rVV10, and count where it finds them clearly lower. A still lower one isn't ruled out. That near the valence-band top, and at so high a charge, (+2/+1) may not lie in the gap at all, given the error of the correction for the cell's size.", "The charge +1 is stable by only 0.01 eV, which is within this method's error, so it may not be stable at all.", "The remaining notes are on the crystal's structure and ground state.", "At its size, the gap in r²SCAN+rVV10 is typically 20 to 40% too narrow, by our tests, and can be under half the real one."], "on_the_method": {"known_error": "This sort of defect wasn't checked systematically, but donors' levels deeper than 0.1 eV were 0.4 eV from measured ones on average, and anion vacancies' 0.2 eV."}}, "run_times": {"this_property": ["Our DFT code, r²SCAN DFPT permittivity and Born charges with their ground state (49 atoms, 3×3×3 k-mesh, further k-points of its own for the field's response): 2.4 min on 16 vCPUs (Intel Xeon).", "Our DFT code, RPA@r²SCAN dielectric matrix at one q-point with its ground state (49 atoms, 1 k-point, 5,965 empty bands, 100 eV screening cutoff): 12 min on 16 vCPUs (Intel Xeon).", "Our DFT code, DD-RSH-CAM single point (49 atoms, 4 k-points): 6.7 min on 32 vCPUs (AMD EPYC).", "Our DFT code, DD-RSH-CAM's screened stand-in single point with band energies (49 atoms, 4 k-points, bands at 1 k-point): 8.2 min on 32 vCPUs (AMD EPYC).", "Our DFT code, r²SCAN single point (49 atoms, 2×2×2 k-mesh): 42 s on 4 vCPUs (AMD EPYC).", "Our DFT code, r²SCAN single point (49 atoms, 3×3×3 k-mesh): 23 s on 16 vCPUs (AMD EPYC).", "Our DFT code, r²SCAN single point with band energies, 4 runs (49 atoms): from 41 s (3×3×3 k-mesh, bands at 4 k-points) to 87 s (2×2×2 k-mesh, bands at 30 k-points) on 16 vCPUs, summing to 4.3 min.", "Our DFT code, HSE06 single point with band energies (49 atoms, 4 k-points, bands at 1 k-point): 15 min on 32 vCPUs (Intel Xeon).", "Our DFT code, r²SCAN DFPT Γ-point phonons, permittivity and Born charges with their ground state (49 atoms, 3×3×3 k-mesh, further k-points of its own for the field's response): 40 min on 16 vCPUs (Intel Xeon).", "Our DFT code, r²SCAN DFPT Γ-point phonons with their ground state (49 atoms, 4×4×4 k-mesh): 44 min on 16 vCPUs (Intel Xeon).", "pydefect, finite-size charge corrections, 26 runs: 2 to 4 s each on 4 vCPUs, summing to 55 s.", "Its runs, timed or not, include those on the perfect crystal, and the semilocal search for the defect's structures."]}}